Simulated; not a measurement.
{"formula": "PbUO4", "space_group": "Pbcm", "property": "point defect", "of": {"defect": "interstitial H"}, "method": {"name": "r²SCAN supercell at one k-point, searched from several starting structures in PBEsol, corrected for its size, and set against HSE06's band edges", "program": "VASP 6.6.1, with our DFT code for the band edges and the permittivity, and pydefect 0.10.1 for the correction"}, "notes": ["Charges from +1 to −1 were calculated, in a supercell of 48 atoms whose images lie 9.7 Å apart. There, at one mean-value k-point, away from Γ, VASP relaxed twelve defect structures with PBEsol, and then, with r²SCAN, the best at each charge that the defect held. A relaxation stops, often at its first step in the second functional, once it is predicted to gain under 4 meV more in the first or 8 meV in the second, and that gain is counted. One that runs out of steps may have up to 50 meV left. The size correction (after Kumagai and Oba) uses a static permittivity of 24 to 52 by axis.", "Only its likeliest places were calculated, so a lower one may have been missed. Only the nearest neighbours are listed, so longer bonds may be left out. In such a compound of Pb, HSE06's gap may be too wide as well as too narrow, and the levels' depths err with it. The edges' error also passes into the formation energies of charged states, and of those with a shallow or localised carrier.", "The remaining notes are on the crystal's structure and ground state.", "Where empty 5f levels set the gap, that in r²SCAN can be far narrower than a hybrid functional's, and we haven't tested it against measurement.", "With spin–orbit coupling a gap in r²SCAN is usually too narrow, so it needn't be nearer the real one than the gap without."], "caution": "Some of these results are doubtful; see the notes after them.", "structure": {"cell": {"a": 5.586, "b": 7.98, "c": 8.248}, "sites": [["Pb", "4d", 0.4947, 0.2049, 0.25], ["U", "4a", 0, 0, 0], ["O", "4c", 0.8425, 0.25, 0], ["O", "4d", 0.1357, 0.0395, 0.25], ["O", "8e", 0.2963, 0.0863, 0.5782]], "relaxed_in": "r²SCAN", "starting_structure": "a calculated one from the Materials Project"}, "values": {"host_band_gap_eV": 3.14, "stable_charges": [1, 0], "transition_levels": [{"charges": "+1/0", "above_valence_band_eV": 1.75, "below_conduction_band_eV": 1.39}], "formation_energy_with_fermi_level_at_valence_band_top_eV": {"+1": -1.37, "0": 0.38}, "formation_energy_with_fermi_level_in_mid_gap_eV": 0.2, "growth_for_these_energies": {"favours_the_defect": "most", "chemical_potentials_from_elements_at_0_K_eV": {"H": -0.71}, "in_equilibrium_with": ["H₂ gas at 1000 K and 1 bar"]}, "unpaired_electrons": {"+1": 0, "0": 1}, "capture_of_a_carrier": {"charge_before": 0, "captures": "hole", "zero_phonon_line_eV": 1.75, "relaxation_energy_eV": 0.79, "mean_phonon_energy_meV": 80, "huang_rhys_factor": 10.0, "classical_barrier_to_nonradiative_capture_eV": 0.29, "emission_peak_if_radiative_eV": 0.96, "emission_width_at_300_K_eV": 0.62}}, "ground_state": {"method": "r²SCAN", "program": "our DFT code", "energy_above_hull_meV_per_atom": 0, "magnetic_order": "none"}, "notes_on_the_results": {"notes": ["Aligned by the mean electrostatic potential, HSE06's valence-band top lies 0.54 eV below r²SCAN's, and its conduction-band bottom 0.92 eV above r²SCAN's, whose gap is 1.68 eV with the supercell's settings. These values leave out spin–orbit coupling, which narrows the ground state's gap by 0.31 eV. Unless it is said below, a deep level stays put while those edges move, so its depth changes by that edge's shift.", "At a charge of +1, it has 1 O at 1.03 Å. At a charge of 0, with one unpaired electron and 88% of the atoms' spin on one U, it has 1 O at 1.01 Å.", "At a charge of 0 the defect can capture a hole from the valence-band top, which frees 1.75 eV. The atoms then move, by 1.6 amu^½ Å in mass-weighted distance, and give 0.79 eV to phonons, so the emission peaks at 0.96 eV. Of that relaxation, 0.31 eV is the correction for the cell's size, mostly for the ions' polarisation beyond it. The motion and its forces are only those within the cell. By the forces that set off that motion, the phonons' mean energy is 80 meV, and so the Huang–Rhys factor is 10.0. That makes the band 0.59 eV wide at half its height in the cold, and 0.62 eV at 300 K. The two states' parabolas cross 0.29 eV up, which is the classical barrier to capture without light. Any error in HSE06's gap passes into these energies. Stiff modes rule the phonons' mean energy, so the Huang–Rhys factor is a lower bound. In our tests in GaN, this method's emission peaks were 0.15 to 0.9 eV too low.", "Much of the conduction-band bottom lies on U, whose 5f levels r²SCAN misplaces, so the defect's levels are less sure than usual.", "With the Fermi level at the valence-band top, the formation energy is 4.55 eV at a charge of −1. By these runs that charge is never stable, and in a larger cell the defect may not keep it.", "H₂ is taken as no richer than at 1000 K and 1 bar, and all else is at 0 K. Steam and hydrogen's other gaseous compounds are counted only as solids at 0 K, so in a crystal that hydrogen reduces easily the true formation energy is higher. With the Fermi level less than 1.37 eV above the valence-band top its energy is below zero, so it would form until it had pushed the Fermi level back."], "on_the_method": {"known_error": "This sort of defect wasn't checked systematically, but donors' levels deeper than 0.1 eV were 0.4 eV from measured ones on average, and anion vacancies' 0.6 eV; formation energies were 0.5 eV off for Schottky and Frenkel pairs, nearly all in halides, and a like calculation of neutral oxygen vacancies was 0.8 eV off."}}, "run_times": {"this_property": ["Our DFT code, r²SCAN single point (24 atoms, 24 k-points): 27 s on 4 vCPUs (AMD EPYC).", "Our DFT code, HSE06 single point (24 atoms, 36 k-points): 97 s on 16 vCPUs (AMD EPYC).", "Our DFT code, r²SCAN single point with band energies (24 atoms, 54 k-points, bands at 4 k-points): 12 s on 4 vCPUs (AMD EPYC).", "Our DFT code, r²SCAN DFPT Γ-point phonons, permittivity and Born charges with their ground state (24 atoms, 48 k-points, 192-point k-mesh for the field's response in a reduced basis): 17 min on 16 vCPUs (AMD EPYC).", "pydefect, finite-size charge corrections, 14 runs: 2 to 3 s each on 4 vCPUs, summing to 35 s.", "Its runs, timed or not, include those on the perfect crystal, and any on an element, but not those behind its hull of competing phases."]}}